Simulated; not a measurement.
{"formula": "CeRhSi3", "space_group": "I4mm", "property": "surface energy and work function", "of": {"face": "(1 0 0)", "termination": "CeRhSi3, with CeRhSi3 at 2.11 Å beneath it as cut"}, "method": {"name": "r²SCAN on a slab", "program": "dft", "known_error": "In our r²SCAN tests on four faces of Fe and Ni, work functions were 0.25 to 1.0 eV too low, and Fe's mean surface energy matched measurement; other magnets' are untested."}, "notes": ["The slab was started in the crystal's magnetic order, and no other was tried at the face.", "Its f electrons can settle in other orbitals than the crystal's, which isn't checked directly. In our tests that moved a metal's surface energy by about 0.1 J/m², and made an oxide's far too high.", "The surface stress is rough: in our test on one face of a metal, it went from 0.8 to 1.9 N/m with the mesh and the thickness.", "The moments are sizes, for each element's outermost atoms, however deep those lie. Each is within a sphere whose radius is about 0.4 of its atom's shortest bond, so a change in that bond at the face changes the value by that alone.", "The cut breaks 19.3 Ce–Si (3.10 to 3.35 Å), 9.7 Ce–Rh (3.36 Å), 4.8 Rh–Si (2.36 Å) and 4.8 Si–Si (2.58 Å) bonds per nm², for the two new faces together.", "The slab is bare and stoichiometric. A learned potential (PET-OMat) chose its cut and starting positions, from which r²SCAN relaxed it. A reconstruction may have been missed, and no other thickness was tried.", "The remaining notes are on the crystal's structure and ground state.", "r²SCAN leaves the 4f electron of trivalent Ce at the Fermi level, which can make an insulator a metal. A partly filled 4f shell has several states in r²SCAN, and a calculation can end in one that is up to 0.1 eV per atom above the lowest.", "r²SCAN can give a metal moments that are too large, or that the real one lacks, and can choose the wrong order."], "caution": "Some of these results are doubtful; see the notes after them.", "values": {"surface_energy_J_per_m2": 1.27, "work_function_eV": 3.89, "tensile_surface_stress_averaged_over_directions_N_per_m": 1.9, "outer_atoms_move_out_from_slab_middle_A": {"Ce": -0.13, "Si": {"least": -0.1, "greatest": 0.02}, "Rh": -0.09}, "moment_within_spheres_of_topmost_atoms_μB": {"Ce": 0.98}, "their_moment_within_spheres_in_the_crystal_μB": {"Ce": 0.82}}, "structure": {"cell": {"a": 4.223, "c": 9.807}, "sites": [["Ce", "2a", 0, 0, 0], ["Rh", "2a", 0, 0, 0.3429], ["Si", "2a", 0, 0, 0.5841], ["Si", "4b", 0, 0.5, 0.2346]], "relaxed_in": "r²SCAN", "starting_structure": "a calculated one from the Materials Project", "slab": {"atoms": 50, "thickness_A": 10.6, "surface_cell": {"a": 8.45, "b": 10.68, "gamma": 113.3}}}, "ground_state": {"method": "r²SCAN", "program": "dft", "energy_above_hull_meV_per_atom": 0, "magnetic_order": "antiferromagnetic"}, "notes_on_the_results": {"notes": ["Those differ slightly, which adds to the error of any difference between the runs, and can by itself fail a check."]}, "run_times": {"this_property": ["The learned potential PET-OMat, first guess at the structure, which DFT may not use (10 atoms): 11 s on 4 vCPUs (AMD EPYC).", "The learned potential PET-OMat, screening and relaxations of candidate slabs, 3 runs (at most 96 atoms): from 54 s (1 face) to 2.3 min (12 faces) on 16 vCPUs, summing to 4.3 min.", "r²SCAN relaxation in a fixed cell, with its SCF unconverged, 2 runs (spin-polarised, cell with vacuum): 13 min (20 atoms, 81 k-points) and 17 min (50 atoms, 20 k-points) on 16 vCPUs (Intel Xeon).", "r²SCAN relaxation in a fixed cell (50 atoms, 20 k-points, spin-polarised, cell with vacuum, 5 steps): 3.2 h on 16 vCPUs (AMD EPYC).", "r²SCAN relaxation in a fixed cell (20 atoms, 81 k-points, spin-polarised, cell with vacuum, 5 steps): 22 min on 32 vCPUs (Intel Xeon).", "r²SCAN single point, 5 runs (spin-polarised): from 72 s (10 atoms, 1,274 k-points) to 12 min (40 atoms, 70 k-points, cell with vacuum) on 16 vCPUs, summing to 24 min.", "r²SCAN single point, 2 runs (spin-polarised): 7 s (10 atoms, 1,302 k-points) and 10 s (20 atoms, 630 k-points) on one H100 GPU.", "r²SCAN relaxation in a fixed cell, 2 runs (spin-polarised, cell with vacuum): 60 s (30 atoms, 45 k-points, 5 steps) and 8.8 min (40 atoms, 35 k-points, 7 steps) on 16 vCPUs (Intel Xeon).", "r²SCAN single point (20 atoms, 169 k-points, spin-polarised, cell with vacuum): 60 min on 16 vCPUs (Intel Xeon).", "Together these used 97 vCPU-hours and 17 s of an H100.", "These runs were for 4 cuts of its faces together."]}}